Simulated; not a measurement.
{"formula": "GaN", "crystal": "GaN", "space_group": "P6_3mc", "property": "how much a point defect lowers the lattice thermal conductivity", "of": {"defect": "P on N's site", "site": "2b (0.3333, 0.6667, 0.3768)", "charge": 0, "unpaired_electrons": 0, "guest's_distance_from_that_site_in_r²SCAN_Å": 0.02, "masses_amu": {"P": 31.0, "N": 14.0}, "1e20_per_cm3_as_percent_of_the_atoms": 0.11}, "series": ["Defects on N's site in GaN, at a charge of 0, as scatterers of heat", "P on N's site in GaN, at each charge, as a scatterer of heat", "P on N's site in different crystals, at a charge of 0, as a scatterer of heat"], "method": {"programs": "VASP 6.6.1 for the forces, phono3py 4.13 for three-phonon scattering and the Boltzmann equation, FourPhonon 1.3 for four-phonon scattering, and our own scripts for the sum over the three lowest branches, isotope scattering (by Tamura's formula), relaxations, force constants and T-matrix", "steps": ["The defect's spin and starting structure were taken from a separate search of ours in VASP, among several structures.", "It was relaxed in r²SCAN in supercells of 72 and 192 sites, and from r²SCAN's structure in HSE06 and in PBEsol in 72, each at that method's own lattice constants. Since one k-point can distort a defect in the small supercell, r²SCAN relaxed it there with 3 symmetric ones, and the force that one alone then leaves was taken out of the other two methods' relaxations. Its distances and stretching constants are given for the large supercell in r²SCAN, and for the small one in the other two.", "In each of those, force constants were calculated for the guest and its first neighbours, and for any far-moved or spin-bearing atoms and their neighbours, by moves of ±0.02 Å, with symmetry used for equivalent atoms. In r²SCAN's small supercell that was done for the nearest 18 atoms, out to about the second neighbours, and every method takes the outer ones' part from there. HSE06 and PBEsol take the change from the small supercell to the large one from r²SCAN. Further out, to about 9 Å, the change in the force constants comes from the defect's strain and the pure crystal's third-order constants.", "Each phonon's rate of scattering is the T-matrix's, which holds to all orders for one defect in an endless crystal (after Mingo and others, 2010). It's averaged over the defect's orientations, multiplied by the concentration, and added to the phonon's other rates. A rate that is given for a frequency is a weighted mean over the phonons within about 12% of it, each scaled to it as the fourth power (or within about 20% and as the square, for the pure crystal's). So near a sharp resonance it can be far from the rate at that very frequency. Mass and bonds interfere, so their separate parts don't add up to the whole. A resonance here is a frequency at which one scattering channel's phase shift rises through an odd multiple of π/2, where that channel scatters as strongly as it can. It may be sharp or very broad, and is counted only if the shift goes on by at least 0.1π before it falls back. The shifts are found with the crystal's spectrum smoothed over about 0.2% of its highest frequency, so a resonance that needs a sharper feature of that spectrum, such as a flat band's edge, isn't counted. In 200 tests on coarser grids of frequencies and wavevectors, 96% gave the same result within 3%. In the others the lowest resonance moved by up to 60%, or was found on only one grid.", "The pure crystal was relaxed in each method, at 0 K and with no thermal expansion. HSE06's was relaxed in r²SCAN with the hybrid's change in the forces and stress added, as found in a supercell of 72 atoms.", "Its harmonic force constants come from moving each atom by ±0.02 Å, in r²SCAN in a supercell of 192 atoms. HSE06's and PBEsol's are those, plus the method's own difference from r²SCAN in 72 atoms. Each supercell has one k-point, away from Γ, and a cutoff of 420 eV. The dipoles' long-range part has VASP's Born charges in PBEsol, and the electronic permittivity in r²SCAN from our DFT code. It's multiplied by 1.05 in HSE06 and 0.91 in PBEsol, as fitted to their distant force constants.", "Its third- and fourth-order constants were fitted to the forces in small, randomly shaken supercells, in r²SCAN and in PBEsol. HSE06 has no fit of its own. It takes r²SCAN's, with the third order multiplied by 0.99, the ratio of the two methods' cubic forces in one shaken supercell.", "The conductivity is the lattice's alone, with three-phonon, four-phonon and natural isotope scattering, and is a mean over directions unless one is named. Relaxation times were summed over a mesh of 10,935 wavevectors, except in the three lowest branches, which our own script summed over 6,000 distinct ones that crowd towards Γ. There the three- and four-phonon rates are interpolated, with the three-phonon ones near Γ calculated on meshes two and four times as fine. For longer waves than were calculated, both are taken to fall as the square of the frequency. What the full solution of the Boltzmann equation adds to the relaxation times' result was taken from a mesh of 2,025 wavevectors, and the tunnelling between branches was added."], "known_error": "This method missed our pass mark against measurements at 300 K. For 11 impurities that give few free carriers, r²SCAN's added thermal resistivity is typically off by a factor of 1.6, either way, where the mark was 1.5. The worst three are off by 2.5 to 3, and the conductivity itself typically by 22%. Of 21 pairs of their samples that differ clearly, 15 are in the right order. A twelfth impurity gave no result. The change in the force constants is cut off beyond the nearest atoms, in every method alike. Against r²SCAN's own forces for a frozen sound wave, on ten dopants, that put the bonds' part of the scattering off by about 10% in the middle of the acoustic band, and by a typical factor of 1.5 (2.7 at worst) at the lowest frequencies tested, either way. Against published calculations of 12 defects, r²SCAN's added resistivity is within 40% for nine. For three shallow dopants it's about two to four times smaller than theirs, which we haven't explained."}, "results": {"r²SCAN": {"mean_conductivity_at_300_K_W_per_m_K": {"pure": 236, "1e17 per cm³": 236, "1e18 per cm³": 235, "1e19 per cm³": 222, "1e20 per cm³": 161, "1e21 per cm³": 77.0}, "defects_per_cm3_that_lower_it_by": {"a tenth": 1.7e+19, "half": 3e+20}, "with_1e20_defects_per_cm3": {"fall_at_300_K_percent": 32, "added_thermal_resistivity_at_300_K_m_K_per_kW": 2.0, "conductivity_at_300_K_with_part_of_the_scattering_W_per_m_K": {"the change of mass alone": 228, "the change of the bonds alone": 167}, "other_conductivities_W_per_m_K": {"across c, at 300 K": {"pure": 234, "with_defects": 158}, "along c, at 300 K": {"pure": 241, "with_defects": 166}, "at 200 K": {"pure": 388, "with_defects": 246}, "at 400 K": {"pure": 169, "with_defects": 121}, "at 600 K": {"pure": 106, "with_defects": 82.3}, "with boundaries that limit free paths to 20 nm, at 300 K": {"pure": 21.3, "with_defects": 17.8}, "with boundaries that limit free paths to 100 nm, at 300 K": {"pure": 61.5, "with_defects": 43.1}, "with boundaries that limit free paths to 1000 nm, at 300 K": {"pure": 147, "with_defects": 92.6}}, "below_which_half_of_the_heat_is_carried_by_relaxation_times_at_300_K": {"frequency_THz": {"pure": 3.5}, "free_path_nm": {"pure": 350}}, "mean_scattering_rates_of_phonons_at_300_K_per_ns": {"1 THz": {"by_the_defects": 0.024, "by_their_mass_alone": 0.0026, "by_their_bonds_alone": 0.02, "in_the_pure_crystal": 1.3}, "1.5 THz": {"by_the_defects": 0.14, "by_their_mass_alone": 0.013, "by_their_bonds_alone": 0.11, "in_the_pure_crystal": 2.2}, "2 THz": {"by_the_defects": 0.55, "by_their_mass_alone": 0.043, "by_their_bonds_alone": 0.42, "in_the_pure_crystal": 3.9}, "3 THz": {"by_the_defects": 6.0, "by_their_mass_alone": 0.23, "by_their_bonds_alone": 3.8, "in_the_pure_crystal": 12}, "4 THz": {"by_the_defects": 64, "by_their_mass_alone": 1.0, "by_their_bonds_alone": 40, "in_the_pure_crystal": 30}, "6 THz": {"by_the_defects": 40, "by_their_mass_alone": 1.2, "by_their_bonds_alone": 37, "in_the_pure_crystal": 27}}}, "lowest_resonance": {"frequency_THz": 4.2}, "the_guest's_neighbours": [{"to": "3 Ga", "distance_Å": 2.2, "stretching_constant_eV_per_Å2": 12.4}, {"to": "1 Ga", "distance_Å": 2.21, "stretching_constant_eV_per_Å2": 11.5}], "N's_neighbours_in_the_pure_crystal": [{"to": "4 Ga", "distance_Å": 1.95, "stretching_constant_eV_per_Å2": 8.2}], "principal_stiffnesses_against_moving_that_atom_alone_eV_per_Å2": {"P": [21.8, 21.8, 22.2], "N in the pure crystal": [19.4, 19.4, 19.5]}}, "HSE06": {"mean_conductivity_at_300_K_W_per_m_K": {"pure": 234, "1e17 per cm³": 234, "1e18 per cm³": 233, "1e19 per cm³": 220, "1e20 per cm³": 160, "1e21 per cm³": 77.0}, "defects_per_cm3_that_lower_it_by": {"a tenth": 1.7e+19, "half": 3e+20}, "with_1e20_defects_per_cm3": {"fall_at_300_K_percent": 32, "added_thermal_resistivity_at_300_K_m_K_per_kW": 2.0, "conductivity_at_300_K_with_part_of_the_scattering_W_per_m_K": {"the change of mass alone": 227, "the change of the bonds alone": 166}, "other_conductivities_W_per_m_K": {"across c, at 300 K": {"pure": 235, "with_defects": 158}, "along c, at 300 K": {"pure": 234, "with_defects": 162}, "at 200 K": {"pure": 390, "with_defects": 246}, "at 400 K": {"pure": 167, "with_defects": 120}, "at 600 K": {"pure": 104, "with_defects": 81.1}, "with boundaries that limit free paths to 20 nm, at 300 K": {"pure": 21.5, "with_defects": 17.9}, "with boundaries that limit free paths to 100 nm, at 300 K": {"pure": 60.9, "with_defects": 42.5}, "with boundaries that limit free paths to 1000 nm, at 300 K": {"pure": 144, "with_defects": 90.2}}, "below_which_half_of_the_heat_is_carried_by_relaxation_times_at_300_K": {"frequency_THz": {"pure": 3.4}, "free_path_nm": {"pure": 370}}, "mean_scattering_rates_of_phonons_at_300_K_per_ns": {"1 THz": {"by_the_defects": 0.025, "by_their_mass_alone": 0.0025, "by_their_bonds_alone": 0.021, "in_the_pure_crystal": 1.2}, "1.5 THz": {"by_the_defects": 0.14, "by_their_mass_alone": 0.013, "by_their_bonds_alone": 0.12, "in_the_pure_crystal": 2.1}, "2 THz": {"by_the_defects": 0.56, "by_their_mass_alone": 0.04, "by_their_bonds_alone": 0.44, "in_the_pure_crystal": 3.9}, "3 THz": {"by_the_defects": 5.9, "by_their_mass_alone": 0.22, "by_their_bonds_alone": 3.9, "in_the_pure_crystal": 12}, "4 THz": {"by_the_defects": 66, "by_their_mass_alone": 0.88, "by_their_bonds_alone": 40, "in_the_pure_crystal": 30}, "6 THz": {"by_the_defects": 42, "by_their_mass_alone": 1.2, "by_their_bonds_alone": 39, "in_the_pure_crystal": 29}}}, "lowest_resonance": {"frequency_THz": 4.2}, "the_guest's_neighbours": [{"to": "3 Ga", "distance_Å": 2.18, "stretching_constant_eV_per_Å2": 13.2}, {"to": "1 Ga", "distance_Å": 2.21, "stretching_constant_eV_per_Å2": 11.8}], "N's_neighbours_in_the_pure_crystal": [{"to": "3 Ga", "distance_Å": 1.94, "stretching_constant_eV_per_Å2": 8.1}, {"to": "1 Ga", "distance_Å": 1.95, "stretching_constant_eV_per_Å2": 7.6}], "principal_stiffnesses_against_moving_that_atom_alone_eV_per_Å2": {"P": [21.9, 21.9, 22.4], "N in the pure crystal": [19.4, 19.7, 19.7]}}, "PBEsol": {"mean_conductivity_at_300_K_W_per_m_K": {"pure": 221, "1e17 per cm³": 221, "1e18 per cm³": 219, "1e19 per cm³": 206, "1e20 per cm³": 148, "1e21 per cm³": 69.8}, "defects_per_cm3_that_lower_it_by": {"a tenth": 1.6e+19, "half": 2.8e+20}, "with_1e20_defects_per_cm3": {"fall_at_300_K_percent": 33, "added_thermal_resistivity_at_300_K_m_K_per_kW": 2.2, "conductivity_at_300_K_with_part_of_the_scattering_W_per_m_K": {"the change of mass alone": 213, "the change of the bonds alone": 154}, "other_conductivities_W_per_m_K": {"across c, at 300 K": {"pure": 220, "with_defects": 145}, "along c, at 300 K": {"pure": 223, "with_defects": 152}, "at 200 K": {"pure": 367, "with_defects": 226}, "at 400 K": {"pure": 157, "with_defects": 111}, "at 600 K": {"pure": 97.0, "with_defects": 75.2}, "with boundaries that limit free paths to 20 nm, at 300 K": {"pure": 20.6, "with_defects": 17.1}, "with boundaries that limit free paths to 100 nm, at 300 K": {"pure": 58.6, "with_defects": 40.5}, "with boundaries that limit free paths to 1000 nm, at 300 K": {"pure": 138, "with_defects": 85.3}}, "below_which_half_of_the_heat_is_carried_by_relaxation_times_at_300_K": {"frequency_THz": {"pure": 3.4}, "free_path_nm": {"pure": 350}}, "mean_scattering_rates_of_phonons_at_300_K_per_ns": {"1 THz": {"by_the_defects": 0.031, "by_their_mass_alone": 0.0028, "by_their_bonds_alone": 0.027, "in_the_pure_crystal": 1.3}, "1.5 THz": {"by_the_defects": 0.18, "by_their_mass_alone": 0.014, "by_their_bonds_alone": 0.15, "in_the_pure_crystal": 2.4}, "2 THz": {"by_the_defects": 0.76, "by_their_mass_alone": 0.046, "by_their_bonds_alone": 0.58, "in_the_pure_crystal": 4.1}, "3 THz": {"by_the_defects": 10, "by_their_mass_alone": 0.26, "by_their_bonds_alone": 6.1, "in_the_pure_crystal": 13}, "4 THz": {"by_the_defects": 75, "by_their_mass_alone": 1.2, "by_their_bonds_alone": 58, "in_the_pure_crystal": 33}, "6 THz": {"by_the_defects": 40, "by_their_mass_alone": 1.1, "by_their_bonds_alone": 37, "in_the_pure_crystal": 29}}}, "lowest_resonance": {"frequency_THz": 4.0}, "the_guest's_neighbours": [{"to": "3 Ga", "distance_Å": 2.18, "stretching_constant_eV_per_Å2": 12.7}, {"to": "1 Ga", "distance_Å": 2.2, "stretching_constant_eV_per_Å2": 11.5}], "N's_neighbours_in_the_pure_crystal": [{"to": "4 Ga", "distance_Å": 1.95, "stretching_constant_eV_per_Å2": 7.9}], "principal_stiffnesses_against_moving_that_atom_alone_eV_per_Å2": {"P": [20.7, 20.7, 21.1], "N in the pure crystal": [18.3, 18.5, 18.5]}}}, "agreement": "At 300 K, 1e20 of these defects per cm³ lower the mean conductivity by 32% in r²SCAN, 32% in HSE06 and 33% in PBEsol. So the methods agree closely on the added resistivity, whose largest value is 1.13 times the smallest. Beside that of the N that it replaces, the guest's mean stiffness is 13% higher in r²SCAN, 12% higher in HSE06 and 13% higher in PBEsol. In every method the change of the bonds alone scatters more than that of mass. The lowest resonance is at 4.2 THz in r²SCAN, 4.2 THz in HSE06 and 4.0 THz in PBEsol.", "structure": {"host": {"cell_in_Å": {"r²SCAN": {"a": 3.189, "c": 5.193}, "HSE06": {"a": 3.184, "c": 5.18}, "PBEsol": {"a": 3.181, "c": 5.182}}, "sites_in_r²SCAN": [["Ga", "2b", 0.3333, 0.6667, 0.0], ["N", "2b", 0.3333, 0.6667, 0.3768]], "starting_structure": "a calculated one from the Materials Project"}, "the_guest's_place_in_r²SCAN_as_fractions_of_the_cell": [0.333, 0.666, 0.372], "nearby_atoms_in_r²SCAN_in_Å_from_the_guest_with_x_along_a_and_y_in_the_plane_of_a_and_b": [["P", 0.0, 0.0, 0.0], ["Ga", 1.79, -1.03, 0.75], ["Ga", 0.0, 2.06, 0.75], ["Ga", -1.79, -1.03, 0.75], ["Ga", 0.0, 0.0, -2.21], ["Ga", 0.0, 0.0, 3.23], ["N", 1.64, -0.94, -2.66], ["N", -1.63, 2.82, 0.02], ["N", 0.0, 1.89, -2.66], ["N", 1.63, -2.82, 0.02], ["N", 3.26, 0.0, 0.02], ["N", 1.63, 2.82, 0.02], ["N", -3.26, 0.0, 0.02], ["N", -1.63, -0.94, -2.66], ["N", -1.63, -2.82, 0.02], ["N", 1.64, -0.94, 2.68], ["N", 0.0, 1.89, 2.68], ["N", -1.63, -0.94, 2.68]]}, "notes": {"on all the methods": ["These values are for this defect alone, spread at random, with no clusters or precipitates. The higher concentrations may be far more than the crystal can dissolve.", "Spin–orbit coupling is left out.", "In r²SCAN, the added resistivity at 1e20 per cm³ changes by 1.4% without the finest mesh of wavevectors, by relaxation times, and by 9.1% if the second neighbours' own force constants come from the strain alone.", "The pure crystal's own force constants and scattering rates were calculated once beforehand, in 599 core-hours, which the runs below leave out."]}, "run_times": ["r²SCAN relaxation in VASP, 2 runs (72 to 192 atoms): 835 to 2,296 s each on 32 vCPUs (AMD EPYC, Intel Xeon).", "r²SCAN relaxation in VASP (72 atoms): 157 s on 16 vCPUs (AMD EPYC).", "r²SCAN force constants in VASP, 2 runs (72 atoms): 1,847 to 2,145 s each on 16 vCPUs (AMD EPYC).", "the change in the force constants, and the supercell's stability, 4 runs: 1 to 2 s each on 4 vCPUs (AMD EPYC, Intel Xeon).", "r²SCAN force constants in VASP, 3 runs (192 atoms): 2,879 to 5,332 s each on 32 vCPUs (AMD EPYC).", "the T-matrix, and the Boltzmann equation in phono3py, 3 runs: 196 to 360 s each on 16 vCPUs (AMD EPYC).", "the scattering's phase shifts, for any resonances, 3 runs: 59 to 88 s each on 16 vCPUs (AMD EPYC, Intel Xeon).", "HSE06 relaxation in VASP (72 atoms): 817 s on 32 vCPUs (AMD EPYC).", "HSE06 force constants in VASP, 3 runs (72 atoms): 1,266 to 1,581 s each on 32 vCPUs (AMD EPYC).", "PBEsol relaxation in VASP (72 atoms): 137 s on 16 vCPUs (AMD EPYC).", "PBEsol force constants in VASP (72 atoms): 778 s on 16 vCPUs (AMD EPYC)."]}